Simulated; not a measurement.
{"formula": "Nb4SnC2Sb", "space_group": "P-6m2", "property": "Mössbauer parameters", "of": {"nucleus": "119Sn"}, "method": {"name": "r²SCAN", "program": "dft", "known_error": "In our tests its isomer shifts missed 27 measured ones by 0.12 mm/s on average, and its splittings were typically a quarter off, and too large for tin(II)."}, "notes": ["The parameters are for atoms at rest. Velocities are for the γ ray of 23.87 keV. The splitting has the sign of eQVzz, for the excited level's tabulated quadrupole moment Q of −132 mb (Stone, IAEA, INDC(NDS)-0833, 2021).", "The isomer shift is against CaSnO₃ or SnO₂, from the density at the nucleus by a straight line that is fitted to the measured shifts of 27 sites. How well it ranks similar crystals hasn't been tested.", "Spin–orbit coupling is left out, which can move the gradients at and beside Sn and Sb. In our tests it moved some heavy elements' by next to nothing, and Bi's in Bi₂Se₃ by over half."], "structure": {"cell": {"a": 3.311, "c": 13.428}, "sites": [["Nb", "2g", 0, 0, 0.337], ["Nb", "2h", "1/3", "2/3", 0.1704], ["Sn", "1a", 0, 0, 0], ["C", "2i", "2/3", "1/3", 0.2538], ["Sb", "1d", "1/3", "2/3", 0.5]], "relaxed_in": "r²SCAN", "starting_structure": "a calculated one from the Open Quantum Materials Database"}, "values": {"sites": {"Sn": {"isomer_shift_mm_per_s": 1.98, "quadrupole_splitting_mm_per_s": 2.17, "Vzz_1e21_V_per_m2": -26.1, "asymmetry": 0, "Vzz_axis": "along c"}}}, "ground_state": {"method": "r²SCAN", "program": "dft", "energy_above_hull_meV_per_atom": 35, "magnetic_order": "none"}, "notes_on_the_results": {"notes": ["By Löwdin's projections, Sn's valence shell holds 1.38 s and 2.77 p electrons, of which the p orbital along the axis of Vzz holds 1.14 electrons, and the two across it 0.81 each on average. These counts move charge from anions to cations, so they compare only between sites with like neighbours, and to about 0.03 electron. In our tests such counts followed large changes of a gradient, but not always those of about 10%. In a few test crystals an s electron was worth about +3.6 mm/s of shift, and a p electron −0.4."]}, "run_times": {"this_property": ["r²SCAN single point with electric field gradients (8 atoms, 3,750 k-points): 17 s on 16 vCPUs (AMD EPYC).", "r²SCAN single point with electric field gradients (8 atoms, 1,805 k-points): 22 s on 4 vCPUs (AMD EPYC).", "r²SCAN single point (8 atoms, 900 k-points): 26 s on 4 vCPUs (AMD EPYC).", "Together these used 7.7 vCPU-minutes."]}}